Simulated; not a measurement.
{"formula": "Tl2PaU2Se6", "space_group": "C2/m", "property": "electric field gradients and quadrupole couplings", "method": {"name": "r²SCAN+rVV10", "program": "dft", "known_error": "In our tests on 74 crystals, none a known magnet or with a U, 83 quadrupole couplings lay typically 10% from the measured ones, but small ones can be far off, and in four salts with nearly degenerate d orbitals Fe's Mössbauer splittings were mostly 1.6 to 3 times too large."}, "notes": ["The gradients are for atoms at rest. Vzz is the tensor's principal value of largest size. A site's number counts its element's sites in the structure's order.", "Spin–orbit coupling is left out, which can move the gradients at and beside Tl, Pa and U. In our tests it moved some heavy elements' by next to nothing, and Bi's in Bi₂Se₃ by over half.", "We haven't compared a gradient at Tl with measurement, so the known error doesn't cover it.", "The gradients are those of the magnetic state, whose order, uneven filling of the orbitals or slight distortion can give a site a gradient or an asymmetry that the structure's symmetry forbids. Where it makes a site's atoms differ, the largest is given.", "The remaining notes are on the crystal's structure and ground state.", "Few compounds of Pa have been made, so a missing competing phase is likelier than usual.", "A partly filled 5f shell has several states in r²SCAN, and a calculation can end in one that is up to 0.1 eV per atom above the lowest, with another gap and another ranking of the magnetic orders.", "The ground state's moments on protactinium and uranium are the spins alone, without the orbital moments that spin–orbit coupling brings. The real moments on protactinium and uranium, and their order, may be quite different, or they may vanish.", "r²SCAN puts the filled 5f levels of protactinium and uranium too high and the empty ones too low, so the real gap may be much wider than r²SCAN's.", "The ground state's two gaps alone don't show whether spin–orbit coupling has inverted the bands.", "With spin–orbit coupling a gap in r²SCAN+rVV10 is usually too narrow, unless the bands are inverted, so it needn't be nearer the real one than the gap without.", "r²SCAN+rVV10 can choose the wrong magnetic order, or give one to a crystal that really has none."], "caution": "The crystal's structure or ground state is in some doubt; see the notes after the results.", "structure": {"cell": {"a": 7.276, "b": 12.576, "c": 8.1, "beta": 107.57}, "sites": [["Tl", "4g", 0, 0.1684, 0], ["Pa", "2c", 0, 0, 0.5], ["U", "4h", 0, 0.3337, 0.5], ["Se", "4i", 0.2551, 0, 0.289], ["Se", "8j", 0.2338, 0.1638, 0.7093]], "relaxed_in": "r²SCAN+rVV10", "starting_structure": "a calculated one from the Alexandria database"}, "values": {"sites": {"Tl": {"Vzz_1e21_V_per_m2": -4.35, "asymmetry": 0.13}, "Pa": {"Vzz_1e21_V_per_m2": null}, "U": {"Vzz_1e21_V_per_m2": null}, "Se1": {"Vzz_1e21_V_per_m2": -4.9, "asymmetry": 0.56, "Vzz_axis": "towards a neighbouring Pa"}, "Se2": {"Vzz_1e21_V_per_m2": 3.41, "asymmetry": 0.73, "Vzz_axis": "at 61° to its shortest bond (to Pa)"}}}, "ground_state": {"method": "r²SCAN+rVV10", "program": "dft", "energy_above_hull_meV_per_atom": 45, "magnetic_order": "ferromagnetic", "kind_of_order_is_decided_in_this_method": false}, "notes_on_the_results": {"notes": ["In 10²¹ V/m², Vzz comes out as +6.23 (asymmetry 0.61) at Pa and +9.57 (asymmetry 0.13) at U. That isn't given as a value, since the f shell may be partly filled, and this calculation can't be relied on for which of its orbitals are filled.", "By Löwdin's projections, Se1's p orbital along the axis of Vzz holds 1.54 electrons, and the two across it 1.49 each on average; Se2's p orbital along the axis of Vzz holds 1.47 electrons, and the two across it 1.52 each on average. These counts move charge from anions to cations, so they compare only between sites with like neighbours, and to about 0.03 electron. In our tests an imbalance of under 0.2 electron followed the gradient poorly.", "The remaining notes are on the crystal's structure and ground state.", "The magnetic order is undecided, since the states that were compared may fill their orbitals differently."]}, "run_times": {"this_property": ["r²SCAN+rVV10 single point with electric field gradients (11 atoms, 5×5×5 k-mesh, spin-polarised): 45 s on 16 vCPUs (AMD EPYC).", "r²SCAN+rVV10 single point (11 atoms, 5×5×5 k-mesh, spin-polarised): 2.5 min on 16 vCPUs (Intel Xeon).", "Together these used 52 vCPU-minutes."]}}